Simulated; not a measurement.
{"property": "adsorption energy", "adsorbate": "N", "adsorbate_name": "nitrogen atom", "adsorbate_formula": "N", "surface": "a free monolayer of h-BN", "series": ["Adsorption of single atoms on a free monolayer of h-BN, changing the element", "Adsorption of NHx on a free monolayer of h-BN, changing the number of H", "Adsorption of N on layered materials, changing the material"], "definition": "The energy of the slab with one adsorbate, less those of the relaxed clean slab and the free adsorbate, so that a negative one means binding. It has no zero-point, thermal or spin–orbit term.", "method": "Plane-wave PAW DFT, with a dipole correction and Gaussian smearing of 0.01 eV, extrapolated to none. r²SCAN+rVV10 relaxed the slabs at a cutoff of 570 eV with the Γ point. rev-vdW-DF2, RPBE-D3, HSE06-D3 and ωB97M-V are self-consistent single points on those structures, at 510 eV (570 for ωB97M-V). D3 is the dftd3 library's, with zero damping for RPBE and Becke–Johnson damping for HSE06. The free adsorbate is in a box, at Γ. The DFT code's cutoffs are the middle of a smooth edge, and its single points have its search for lower electronic states. Its runs with the adsorbate are spin-polarised, with the total moment held.", "slab": "The sheet has the bulk crystal's lattice, and one atom is held so that it can't drift. Its cell has 25 B and 25 N, and one adsorbate on one side, which is 0.74 per nm².", "search": "The learned potential PET-MAD with D3 proposed poses from 64 starts and 8 further moves. DFT took a few steps in 7 trials, starting with 1 or 3 unpaired electrons, and went on to relax 4. The search didn't look for reactions with the surface or for sites beneath it, which may lie lower. Starts were put in contact, so a barrier may lie between the gas and a structure here.", "known_errors": "Against 9 measured energies of hydrocarbons, N₂ and CO on graphite or graphene, r²SCAN+rVV10 passed our check. It missed them by 0.01 eV on average (3% of their mean), and changes between like cases by 0.02 eV (7%). The other methods' errors in the energies were 6% in rev-vdW-DF2 and 6% in RPBE-D3. None of those adsorbates was a radical or a reactive fragment, so this case counts as unchecked. In 76 adsorptions of molecules on silicon and, less often, its oxide and nitride, mostly weak ones, the mean differences from our values corrected to CCSD(T) were 8% (0.05 eV) for r²SCAN+rVV10, 10% for rev-vdW-DF2, 12% for ωB97M-V, 15% for RPBE-D3 and 17% for HSE06-D3. In 70 random cases, two searches that were at least as thorough as this one differed by over 0.05 eV in five (by up to 1.2 eV, or about 50%), and in a sixth only one of them found a minimum with the molecule whole. So a lower structure is missed in a few per cent or more. In 25 cases, 1.3 to 2 times the area moved the energy by 0.02 eV on average (1%), and 0.19 at most. In 27 cases on nine crystalline faces, a slab half as thick again moved it by 0.01 eV on average (1%) and 0.08 at most, but on rutile TiO₂(110) the thickness moved it by up to 0.3 eV (12%).", "adsorption_energy_eV": {"r²SCAN+rVV10": -0.22, "rev-vdW-DF2": -0.53, "RPBE-D3": -0.42, "HSE06-D3": -0.25, "ωB97M-V": -0.08}, "the_same_from_half_of_N2_eV": {"r²SCAN+rVV10": 4.57, "rev-vdW-DF2": 4.62, "RPBE-D3": 4.64, "HSE06-D3": 4.65, "ωB97M-V": 4.92}, "in_r²SCAN+rVV10": {"geometry": {"about": "A bond here is a distance within 0.4 Å of the sum of two covalent radii, or 0.3 Å with H.", "binding": "It is bonded to 1 B and 1 N of the surface.", "bonds_to_the_surface": {"adsorbate N to surface B (which had bonds to 3 N)": {"ang": [1.51], "bond_index_ICOBI": [0.83]}, "adsorbate N to surface N (which had bonds to 3 B)": {"ang": [1.53], "bond_index_ICOBI": [0.91]}}, "height_of_its_lowest_N_over_the_outermost_B_and_N_ang": 1.7, "largest_move_in_the_slab_but_for_H_ang": {"B": 0.38}, "shortest_distance_to_its_periodic_images_ang": 12.5}, "parts_of_the_energy_eV": {"straining_the_slab": 1.02, "joining_the_two_in_those_shapes": -1.24}, "rVV10's_term_within_the_whole_eV": -0.08, "bader_charges_e": {"net_on_the_adsorbate's_atoms": -0.66, "at_its_closest_bonds_before_and_after": {"surface B (which had bonds to 3 N)": [2.31, 2.29], "surface N (which had bonds to 3 B)": [-2.31, -1.71]}}, "shift_of_the_vacuum_level_on_adsorption_eV": 0.29, "moments_muB": {"free_adsorbate": 3.0, "clean_slab": 0.0, "slab_with_the_adsorbate": 1.0, "of_which_on_the_adsorbate_by_hirshfeld": 0.79}, "vibrations": {"about": "Harmonic and unscaled. The slab is fixed but for atoms bonded to the adsorbate (unless 6.5 or more times as heavy as their partner), so some modes are partly the slab's. The zero-point change is with all of it fixed. The adsorbed list has only modes with over 12% of their kinetic energy on the adsorbate. Modes against the surface are rough, and those under 100 cm⁻¹ aren't listed.", "adsorbed_per_cm": [1161], "change_of_zero_point_energy_on_adsorption_eV": 0.09}, "other_relaxed_structures": [{"binding": "No atom of it is within bonding distance of the surface, and it has no ordinary hydrogen bond.", "moment_muB": 3.0, "energy_from_the_same_zero_eV": -0.09}, {"binding": "It is bonded to 3 B of the surface. N came loose from the slab. Within the slab 3 B–N bonds opened.", "moment_muB": 3.0, "energy_from_the_same_zero_eV": -0.09}], "structure": {"about": "In Å, from the slab's nearest atom, with z along the outward normal.", "cell_ang": [[12.503, 0.0, 0.0], [-6.251, 10.828, 0.0], [0.0, 0.0, 17.0]], "adsorbate": ["N -0.80 -0.45 1.20"], "nearest_atoms_of_the_slab": ["B 0.00 0.00 0.00", "N -1.36 -0.79 -0.19", "B -2.61 -0.02 -0.39", "B -1.32 -2.26 -0.37", "N -0.05 1.44 -0.34", "N 1.22 -0.76 -0.32", "N -2.56 1.41 -0.41", "N -0.06 -2.93 -0.38", "B -1.29 2.13 -0.42", "B 1.21 -2.19 -0.38", "N -3.82 -0.76 -0.54", "N -2.56 -2.93 -0.53", "B 1.19 2.14 -0.46", "B 2.45 -0.04 -0.45"]}}, "orbital_levels_from_the_vacuum_eV": {"about": "A thin slab's edges differ from a thick crystal's, and may be those of either face. An empty level within 1.2 eV of the vacuum is left out.", "r²SCAN+rVV10": {"clean_slab_over_the_whole_zone": {"highest_filled": -6.03}, "free_adsorbate": {"highest_filled": -8.85, "lowest_empty": -3.11}, "clean_slab_on_the_mesh": {"highest_filled": -6.44}, "with_the_adsorbate_on_the_mesh": {"highest_filled": -5.81, "lowest_empty": -3.7, "shares_of_those_on_the_adsorbate": [0.3, 0.73]}}, "HSE06": {"clean_slab_over_the_whole_zone": {"highest_filled": -6.57}, "free_adsorbate": {"highest_filled": -9.79, "lowest_empty": -2.74}, "clean_slab_on_the_mesh": {"highest_filled": -7.0}, "with_the_adsorbate_on_the_mesh": {"highest_filled": -6.47, "lowest_empty": -3.28, "shares_of_those_on_the_adsorbate": [0.26, 0.72]}}}, "runs_below": "They are those on the slab with its adsorbate, and any that ran out of memory. The references' had like inputs, and are left out with their warnings. The first steps were stopped after six on purpose, which the DFT code can call a failure.", "run_times": ["search for poses with the learned potential PET-MAD-S 1.6.0 and D3 (51 atoms): 253 s on 16 vCPUs (AMD EPYC).", "r²SCAN+rVV10 first steps from several poses in the DFT code, 2 runs (51 atoms): 98 to 204 s each on 8 vCPUs (AMD EPYC).", "r²SCAN+rVV10 relaxation, 4 runs (51 atoms): 58 to 174 s each on 8 vCPUs (AMD EPYC).", "r²SCAN+rVV10 forces at displaced structures, for vibrations, in the DFT code, 2 runs (51 atoms): 372 to 398 s each on 8 vCPUs (AMD EPYC).", "r²SCAN+rVV10 single point, 3 runs (51 atoms): 51 to 145 s each on 8 vCPUs (AMD EPYC).", "rev-vdW-DF2 and RPBE single points (51 atoms): 62 s on 8 vCPUs (AMD EPYC).", "HSE06 single point (51 atoms): 15 s on one H200.", "ωB97M-V single point (51 atoms): 22 s on one H200."]}